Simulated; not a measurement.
{"material": "amorphous SiO₂/largely crystalline HfO₂ with an oxide layer of 50% Dy and 50% Zr, at 3.6×10¹⁴ cations/cm²", "family": "thinner and thicker dipole layers between amorphous silica and largely crystalline hafnia", "design": {"dopant": "Dy", "codopant": "Zr", "share": 50, "cations": 4}, "added_cations_1e14_per_cm2": {"Dy": 1.81, "Zr": 1.81}, "method": "Learned potentials made this structure. NEP89 quenched the two films, and PET-MAD relaxed them, and then, with every mass set to 25 u, melted the middle of the stack at 5000 K, held it at 3200 K for 4.5 ps, cooled it to 1400 K in 9 ps and then to 100 K, and relaxed it. r²SCAN in our DFT code at 500 eV (PAW, Γ point, dipole correction) then relaxed it for up to 12 steps, towards 0.12 eV/Å. Atoms tagged 0 stayed where the potentials put them, and those tagged 2 moved as one body. The undoped stacks' and crystalline oxides' values were calculated beforehand in our DFT code, with the same PAW files. A threshold shift is the vacuum step of a blank, which is the same stack with a layer of HfO₂, less this stack's. The learned potential is poor for open 4f shells, so it melted Y in place of Dy, and only the DFT relaxation tells the two apart. There Dy is trivalent, with its 4f electrons held in the core, so their levels are left out of the gap. The blank's layer has as many cations as this one. What HSE06 adds to the blank is taken from a blank with eight. No cell was tested for whether bonds still join the silica to the hafnia.", "check_against_measurements": "At this dose the method failed its check. With La, Al and Y, mean shifts from the blank were 0.165 V off, where predicting no shift gives 0.166, though the three came out in the measured order. From the stack with no layer, which wasn't the check's zero, they were 0.05 V off. The measured values were interpolated or scaled from other doses, and the other elements and quantities are unchecked at this one. Measured with Dy alone, in other stacks: about −0.25 V from a 1 nm cap, of which an unknown share reached the interface (Van Elshocht et al., Journal of Vacuum Science and Technology B 27, 209, 2009). No measured shift was compared for Zr.", "limits": "There is no silicon channel, gate metal or fixed charge, and the layer was put at the interface by hand. The potentials have no explicit long-range electrostatics. PET-MAD's energies favour large dipoles more than r²SCAN's do, so it probably exaggerates differences between layers. The slab's free faces can set its gap. The melt's height is fixed by an assumed volume for each oxide, which the added thickness mostly repeats.", "note": "This is one small glass. Its step scatters from glass to glass by 0.6 to 1.2 V, depending on the layer, so only the mean of many is a prediction. A state's shares are as our DFT code divides it among the atoms, and another division would give other shares.", "caution": "Some of these results are doubtful; see the notes after them.", "zero_of_the_shifts": "The blank only adds HfO₂ to HfO₂, which should shift nothing, yet its vacuum step lies 0.21 ± 0.05 V from that of the stack with no layer, for an unknown cause. So the zero of these shifts is unsure by about that much, and those from the blank were mostly more negative than the measured ones. This layer's mean shift is negative from the blank and positive from the stack with no layer, so the calculation doesn't show which way it moves a threshold.", "threshold_shift_of_all_cells_V": {"mean": -0.064, "standard_error": 0.065, "cells": 128, "mean_from_the_stack_with_no_layer": 0.15}, "r2SCAN": {"vacuum_step_hafnia_less_silica_eV": -0.817, "slab_gap_eV": 3.83, "highest_filled_state_shares": {"O": 0.94, "Si": 0.0, "Hf": 0.05, "Dy": 0.02, "Zr": 0.0}, "lowest_empty_state_shares": {"O": 0.39, "Si": 0.01, "Hf": 0.3, "Dy": 0.01, "Zr": 0.29}, "threshold_shift_V": -0.571, "largest_force_left_eV_per_angstrom": 0.09, "dopants": {"Dy": {"effective_coordination_number": 4.95, "oxygen_bond_angstrom": 2.261, "share_of_its_oxygens_on_Si": 0.1, "share_of_its_oxygens_on_Hf": 0.8}, "Zr": {"effective_coordination_number": 5.3, "oxygen_bond_angstrom": 2.086, "share_of_its_oxygens_on_Si": 0.4, "share_of_its_oxygens_on_Hf": 0.5}}, "Si_O_Si_bridges": 44, "oxygens_on_one_Si": 8, "O_O_bonds": 0}, "structure_from_the_learned_potentials": {"cell_angstrom": [10.5, 10.5, 28.0], "elements": "O O Si O Si O O O O O Si Si O O O O O O O Si O O Si O O O O O Si O O O O Si O Si O Si O O Si O O O Si O O O Si O Si Si Si Si Si O O O O O O O O O Si Si Si Si O Si O Si O O O Hf O O O O O O O Hf Hf O O O O O Hf Hf O O O O O O Hf Hf O O Hf O Hf O O Hf Hf O Hf Hf O O Hf O Hf O O Hf O O O O O O Hf O Hf O O Hf O O O Hf O Hf Hf O O Hf Hf O O O O Dy Dy O O O Zr Zr O", "tags": "11101100100001111100010011001010101110101001101101000000001100000111111121221212111222211121221111211111122112211222122221212222112211121122211211111111111", "positions_angstrom": [[2.908, 3.643, 11.794], [10.226, 4.595, 9.557], [1.322, 0.672, 9.352], [2.556, 7.418, 8.758], [9.712, 1.91, 12.438], [4.389, 10.016, 14.488], [2.048, 0.667, 7.931], [3.734, 3.728, 5.997], [1.315, 9.622, 9.876], [0.396, 8.59, 7.713], [4.088, 7.032, 8.408], [5.14, 9.681, 6.879], [4.251, 5.845, 7.32], [0.738, 2.465, 12.352], [5.421, 0.191, 12.07], [7.222, 4.081, 12.685], [0.215, 7.233, 9.958], [0.826, 5.436, 11.77], [7.866, 5.01, 7.608], [4.957, 4.532, 6.682], [5.914, 10.472, 8.08], [8.203, 0.032, 9.375], [1.022, 4.642, 8.571], [4.654, 8.32, 7.618], [5.7, 1.775, 14.046], [6.465, 8.947, 10.28], [7.579, 8.41, 7.909], [7.849, 2.363, 8.348], [10.047, 10.4, 14.36], [9.134, 9.117, 5.837], [10.248, 8.769, 14.364], [1.551, 3.405, 7.659], [7.044, 4.276, 9.98], [1.189, 8.236, 9.062], [9.886, 0.334, 12.799], [10.201, 5.849, 10.64], [4.803, 8.229, 11.994], [7.139, 3.821, 8.428], [3.374, 6.136, 11.742], [9.204, 5.132, 5.465], [2.324, 5.03, 11.241], [6.347, 9.361, 5.803], [3.873, 10.435, 6.206], [2.249, 4.956, 9.606], [6.087, 9.24, 11.833], [7.524, 7.031, 5.722], [6.101, 6.015, 11.854], [10.377, 1.374, 9.1], [2.306, 0.413, 6.347], [2.198, 1.471, 10.448], [7.704, 5.474, 6.06], [7.001, 9.549, 8.903], [0.225, 5.644, 5.853], [2.143, 3.384, 6.117], [7.676, 8.526, 6.284], [5.615, 3.677, 7.899], [6.231, 4.824, 5.653], [2.024, 1.841, 5.614], [4.928, 6.682, 9.711], [8.853, 2.062, 11.037], [0.423, 7.21, 5.397], [0.58, 5.734, 7.447], [1.295, 9.807, 5.682], [1.266, 4.502, 5.288], [0.193, 8.676, 6.122], [4.768, 6.795, 11.306], [7.345, 4.978, 11.378], [8.799, 1.516, 9.466], [8.714, 5.871, 11.262], [4.642, 0.707, 13.414], [3.211, 1.347, 12.944], [2.273, 2.161, 11.91], [9.153, 6.817, 20.877], [8.259, 6.245, 14.371], [7.404, 9.57, 22.65], [5.656, 8.281, 22.271], [2.791, 8.029, 16.324], [2.158, 4.297, 20.687], [3.844, 7.621, 19.389], [3.907, 1.887, 22.709], [0.584, 2.553, 18.97], [6.789, 1.364, 16.744], [2.058, 0.159, 17.938], [9.16, 3.038, 22.275], [0.405, 0.453, 21.176], [5.661, 4.289, 20.69], [0.409, 1.887, 22.704], [9.777, 0.291, 17.668], [7.706, 8.543, 18.583], [7.224, 0.61, 19.085], [9.154, 8.282, 22.269], [9.219, 7.104, 18.366], [3.901, 9.571, 22.645], [7.405, 7.129, 22.697], [4.062, 1.694, 19.11], [9.865, 3.022, 16.648], [7.555, 3.435, 18.608], [7.301, 6.128, 19.068], [7.405, 5.698, 21.171], [7.964, 10.209, 17.412], [5.489, 6.603, 17.174], [3.38, 4.885, 18.704], [5.733, 7.803, 18.838], [5.254, 3.648, 17.377], [2.627, 8.816, 18.333], [3.902, 7.131, 22.697], [3.905, 4.326, 22.642], [0.726, 7.785, 15.954], [0.776, 1.428, 17.024], [0.401, 9.572, 22.641], [3.904, 5.7, 21.171], [6.742, 4.943, 17.409], [2.267, 3.045, 16.98], [7.409, 1.885, 22.712], [3.906, 0.453, 21.183], [0.407, 4.328, 22.638], [7.381, 2.026, 14.949], [5.659, 9.54, 20.692], [2.156, 6.82, 20.873], [5.66, 3.035, 22.277], [2.158, 1.567, 20.888], [8.829, 5.401, 17.184], [5.655, 6.813, 20.88], [0.032, 5.564, 19.053], [2.153, 9.543, 20.687], [9.158, 4.292, 20.687], [2.158, 3.039, 22.273], [5.658, 1.564, 20.895], [4.834, 8.562, 15.749], [0.75, 7.961, 18.016], [9.156, 1.568, 20.891], [7.407, 0.45, 21.184], [0.732, 0.603, 15.177], [9.203, 7.934, 16.502], [4.726, 9.234, 17.688], [2.154, 8.283, 22.266], [8.564, 0.188, 15.068], [5.958, 2.105, 18.521], [0.404, 5.702, 21.165], [7.41, 4.326, 22.645], [9.149, 9.543, 20.69], [9.576, 3.829, 18.552], [2.614, 3.082, 18.965], [0.406, 7.132, 22.693], [7.32, 8.957, 12.82], [4.557, 4.888, 14.795], [5.898, 7.326, 14.5], [9.594, 4.628, 15.144], [3.322, 4.959, 16.558], [0.905, 5.897, 15.605], [9.072, 2.624, 13.768], [7.272, 4.024, 15.494], [7.9, 8.194, 14.603], [6.256, 5.339, 14.062], [6.777, 9.105, 16.035]]}, "structure_after_r2SCAN": {"cell_angstrom": [10.5, 10.5, 28.0], "elements": "O O Si O Si O O O O O Si Si O O O O O O O Si O O Si O O O O O Si O O O O Si O Si O Si O O Si O O O Si O O O Si O Si Si Si Si Si O O O O O O O O O Si Si Si Si O Si O Si O O O Hf O O O O O O O Hf Hf O O O O O Hf Hf O O O O O O Hf Hf O O Hf O Hf O O Hf Hf O Hf Hf O O Hf O Hf O O Hf O O O O O O Hf O Hf O O Hf O O O Hf O Hf Hf O O Hf Hf O O O O Dy Dy O O O Zr Zr O", "tags": "11101100100001111100010011001010101110101001101101000000001100000111111121221212111222211121221111211111122112211222122221212222112211121122211211111111111", "positions_angstrom": [[2.768, 3.58, 11.864], [10.214, 4.59, 9.543], [1.292, 0.665, 9.338], [2.556, 7.418, 8.758], [9.566, 1.79, 12.427], [4.185, 9.851, 14.399], [2.048, 0.667, 7.931], [3.734, 3.728, 5.997], [1.309, 9.62, 9.874], [0.396, 8.59, 7.713], [4.088, 7.032, 8.408], [5.14, 9.681, 6.879], [4.251, 5.845, 7.32], [0.593, 2.348, 12.391], [5.248, 0.146, 12.018], [7.141, 4.001, 12.619], [0.212, 7.221, 9.945], [0.783, 5.426, 11.767], [7.866, 5.01, 7.608], [4.957, 4.532, 6.682], [5.914, 10.472, 8.08], [8.202, 0.012, 9.373], [1.022, 4.642, 8.571], [4.654, 8.32, 7.618], [5.516, 1.63, 14.043], [6.401, 8.947, 10.248], [7.579, 8.41, 7.909], [7.849, 2.363, 8.348], [9.78, 10.157, 14.238], [9.134, 9.117, 5.837], [9.93, 8.522, 14.224], [1.551, 3.405, 7.659], [7.035, 4.294, 9.958], [1.189, 8.236, 9.062], [9.682, 0.192, 12.703], [10.175, 5.845, 10.628], [4.663, 8.199, 11.896], [7.139, 3.821, 8.428], [3.364, 6.038, 11.762], [9.204, 5.132, 5.465], [2.271, 4.976, 11.264], [6.347, 9.361, 5.803], [3.873, 10.435, 6.206], [2.235, 4.926, 9.626], [5.942, 9.212, 11.781], [7.524, 7.031, 5.722], [6.068, 5.991, 11.828], [10.347, 1.349, 9.061], [2.306, 0.413, 6.347], [2.117, 1.491, 10.441], [7.704, 5.474, 6.06], [7.001, 9.549, 8.903], [0.225, 5.644, 5.853], [2.143, 3.384, 6.117], [7.676, 8.526, 6.284], [5.615, 3.677, 7.899], [6.231, 4.824, 5.653], [2.024, 1.841, 5.614], [4.906, 6.626, 9.701], [8.788, 2.047, 11.002], [0.423, 7.21, 5.397], [0.58, 5.734, 7.447], [1.295, 9.807, 5.682], [1.266, 4.502, 5.288], [0.193, 8.676, 6.122], [4.721, 6.738, 11.289], [7.32, 4.962, 11.371], [8.778, 1.502, 9.448], [8.691, 5.858, 11.263], [4.459, 0.584, 13.387], [3.033, 1.246, 12.956], [2.13, 2.1, 11.938], [8.81, 6.482, 20.76], [7.992, 6.06, 14.357], [7.06, 9.234, 22.533], [5.313, 7.945, 22.154], [2.46, 7.864, 16.164], [1.814, 3.962, 20.57], [3.494, 7.367, 19.288], [3.564, 1.552, 22.592], [0.25, 2.306, 18.846], [6.529, 1.09, 16.68], [1.715, -0.068, 17.894], [8.816, 2.703, 22.158], [0.062, 0.118, 21.059], [5.318, 3.953, 20.573], [0.066, 1.552, 22.587], [9.457, 0.043, 17.61], [7.369, 8.237, 18.504], [6.878, 0.304, 18.994], [8.811, 7.946, 22.152], [8.899, 6.836, 18.264], [3.557, 9.236, 22.528], [7.061, 6.794, 22.58], [3.743, 1.419, 18.992], [9.474, 2.725, 16.536], [7.216, 3.164, 18.506], [6.948, 5.831, 18.96], [7.062, 5.363, 21.053], [7.662, 9.91, 17.361], [5.138, 6.313, 17.058], [3.088, 4.584, 18.626], [5.383, 7.508, 18.746], [4.933, 3.357, 17.252], [2.308, 8.571, 18.215], [3.559, 6.796, 22.579], [3.562, 3.991, 22.525], [0.429, 7.556, 15.835], [0.447, 1.16, 16.934], [0.058, 9.237, 22.524], [3.56, 5.365, 21.053], [6.404, 4.669, 17.305], [1.936, 2.791, 16.863], [7.066, 1.55, 22.594], [3.563, 0.118, 21.066], [0.064, 3.992, 22.521], [7.194, 1.811, 14.959], [5.316, 9.204, 20.575], [1.813, 6.484, 20.756], [5.316, 2.7, 22.16], [1.815, 1.232, 20.771], [8.505, 5.158, 17.089], [5.312, 6.478, 20.763], [-0.303, 5.279, 18.948], [1.81, 9.208, 20.57], [8.814, 3.957, 20.57], [1.815, 2.704, 22.156], [5.315, 1.229, 20.778], [4.532, 8.341, 15.632], [0.449, 7.678, 17.897], [8.813, 1.232, 20.774], [7.064, 0.115, 21.066], [0.463, 0.305, 15.102], [8.896, 7.771, 16.433], [4.405, 8.954, 17.587], [1.811, 7.948, 22.149], [8.306, -0.062, 14.96], [5.643, 1.825, 18.43], [0.061, 5.367, 21.048], [7.067, 3.99, 22.528], [8.806, 9.207, 20.573], [9.235, 3.557, 18.447], [2.29, 2.786, 18.848], [0.062, 6.796, 22.575], [7.131, 8.88, 12.794], [4.336, 4.658, 14.71], [5.62, 7.138, 14.377], [9.305, 4.41, 15.076], [3.063, 4.665, 16.464], [0.601, 5.672, 15.518], [8.869, 2.442, 13.744], [6.995, 3.818, 15.415], [7.629, 8.01, 14.55], [6.022, 5.152, 13.981], [6.465, 8.871, 15.966]]}, "notes_on_the_results": {"known_limit": "Where our DFT code holds a lanthanide's 4f shell in the core, it uses pslibrary's PAW files with an added f projector. That projector was set by agreement with VASP, so a repeat in VASP isn't wholly independent. "}, "run_times": ["melt and quench of 2 cells with the learned potential PET-MAD, 64 runs (155 atoms): 1,913 to 5,503 s each on 4 vCPUs (AMD EPYC, Intel Xeon).", "r²SCAN relaxation in our DFT code, 128 runs (155 atoms): 96 to 713 s each on 16 vCPUs (AMD EPYC, Intel Xeon).", "HSE06 single point in our DFT code, 4 runs (155 atoms): 552 to 812 s each on 16 vCPUs (AMD EPYC)."]}